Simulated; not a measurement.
{"molecule": "MgCp(SiMe3)", "what": "The cross section and rate for the ionisation of (cyclopentadienyl)(trimethylsilyl)magnesium by electrons, with its polarisability, in the gas", "formula": "C8H14MgSi", "ligands": {"Cp": "cyclopentadienyl", "SiMe3": "trimethylsilyl"}, "about": "Each species is calculated as one molecule in vacuum, in its lowest form found. Molecules are chosen to fill series, and some have never been made.", "series": ["The ions of Mg(SiMe3)X, in the gas", "The ions of MgCpX, in the gas", "The ions of MgCp₂₋ₙ(SiMe3)ₙ, in the gas"], "method": {"structure": "The lowest form found of the neutral, a singlet, from starts that the learned potential OrbMol-v2 proposed. It was relaxed in ωB97X-D3(BJ), in PySCF.", "cross_section": "The binary-encounter-Bethe (BEB) model of Kim and Rudd (Phys. Rev. A 50, 3954), a formula with no fitted constant, on the binding and kinetic energies of Hartree–Fock orbitals from PySCF 2.15.1. Those are in def2-TZVP. The level with the largest share (96%) of the orbital that ωB97X-D3(BJ)'s ion lacks is moved to ωB97M-V's vertical ionisation energy, as is any that lies above that, and the others keep Hartree–Fock's energies, which are often too deep. The rates depend strongly on those levels, so they're rougher than the peak. It's the total over all the ions that a collision gives, but leaves out excitation followed by autoionisation. Orbitals of like energies are listed together. Atoms beyond Ne have that basis uncontracted, and SBKJC core potentials, after Huo and Kim (Chem. Phys. Lett. 319, 576). Ionisation from those cores is left out.", "on_G₀W₀'s_levels": "The same sum, on ωB97X-D3(BJ)'s orbitals in that basis, with their binding energies from PySCF's G₀W₀ (density-fitted, by analytic continuation), and with no level moved. Each estimates a band of the photoelectron spectrum, without spin–orbit coupling, though beyond about 20 eV a real band often breaks up into satellites. Levels that DFT puts deeper than 40 eV only keep DFT's energies, and are marked so. A level's make-up is Löwdin's, in the free atoms' orbitals.", "dipole_and_polarisability": "ωB97M-V without its VV10 term, in PySCF, with all electrons in x2c-TZVPPall and diffuse functions. The polarisability is the electronic part alone, from the dipole in small static fields."}, "checks_against_measurements": ["On 13 measured peak cross sections of main-group molecules (etchants, CO2 and halides of Si, Ga, Ge and Sn), BEB on Hartree–Fock's levels is off by a mean of 1.54 Å² (20.6%), and it misses the limits that were set beforehand (20% in values, 50% in their differences, and 85% of those with the right sign). Its mean signed error is -9.8%, and its largest is 3.71 Å². Its differences between related molecules are 38% off, and 10 of the 11 that are clearly not zero have the right sign. On those 13, BEB on G₀W₀'s levels is off by 22.7%, and misses the limits too. On 7 more (alcohols, oxides of nitrogen and C2H2), which are too few to judge, the two are off by 12.5% and 20.6%, or 16.1% and 19.5% with a rough value for SiMe4.", "The rates, and the cross sections away from the peak, aren't checked.", "On 240 measured photoelectron bands up to 20 eV, of 50 small closed-shell molecules with no metal (matched in order), G₀W₀ is off by a mean of 0.24 eV (1.6%) and at most 1.0 eV, which passes the limit of 3% that was set beforehand. On 58 measured first bands of closed shells, many with heavy atoms, G₀W₀ is off by a mean of 0.15 eV (1.3%) and at most 0.5 eV, which passes the limit of 3% that was set beforehand. Radicals' aren't checked.", "On 16 measured polarisabilities (of hydrides, halides, three metallocenes and OsO4), ωB97M-V is off by a mean of 0.31 Å³ (3.6%), which passes the limit of 6% that was set beforehand, as do its trends. It had no case like this one, so this counts as unchecked."], "vertical_ionisation_energy_eV": {"ωB97M-V": 8.01, "PBE0-D3(BJ)": 7.77, "r²SCAN-D4": 7.65, "B2GP-PLYP-D3(BJ)": 7.86}, "Hartree–Fock_orbitals_[binding_eV,kinetic_eV,electrons]": [[8.3, 15.1, 2, "moved to the ionisation energy"], [8.9, 27.2, 4], [11.2, 28.1, 4], [14.1, 25.9, 6], [14.4, 36.6, 4], [14.8, 23.5, 6], [15.1, 22.0, 2], [15.1, 34.2, 4], [16.4, 18.3, 2], [19.3, 25.8, 2], [20.2, 35.5, 4], [24.6, 32.9, 4], [25.7, 28.4, 2], [26.2, 41.0, 4], [32.0, 37.4, 2], [305.2, 435.9, 16]], "BEB_cross_section_Å²": {"10 eV": 1.1, "12 eV": 2.68, "15 eV": 5.28, "20 eV": 11.2, "30 eV": 19.2, "50 eV": 25.3, "70 eV": 26.1, "100 eV": 24.9, "200 eV": 19.1, "500 eV": 11.0, "1000 eV": 6.58}, "its_peak": {"eV": 67, "Å²": 26.1}, "BEB_rate_coefficient_for_Maxwellian_electrons_m³_per_s": {"kT = 2 eV": {"value": 1.4e-15, "with_the_methods'_highest_and_lowest_ionisation_energies": [1.4e-15, 1.6e-15]}, "kT = 3 eV": {"value": 8.4e-15, "with_the_methods'_highest_and_lowest_ionisation_energies": [8.4e-15, 9.1e-15]}, "kT = 5 eV": {"value": 4.4e-14, "with_the_methods'_highest_and_lowest_ionisation_energies": [4.4e-14, 4.6e-14]}, "kT = 10 eV": {"value": 2e-13, "with_the_methods'_highest_and_lowest_ionisation_energies": [2e-13, 2.1e-13]}}, "on_G₀W₀'s_levels": {"G₀W₀_levels_[binding_eV,kinetic_eV,electrons,make-up]": [[8.1, 16.0, 2, "49% Si 3p, 20% Mg 3s"], [8.9, 29.0, 4, "98% C 2p"], [10.4, 28.6, 4, "68% C 2p"], [13.1, 37.1, 4, "78% C 2p"], [13.3, 26.5, 6, "59% C 2p, 39% H 1s"], [13.8, 35.1, 4, "70% C 2p, 27% H 1s"], [13.9, 23.6, 8, "66% C 2p, 25% H 1s"], [15.0, 18.4, 2, "53% C 2p, 29% Si 3s"], [17.5, 26.1, 2, "57% C 2p, 30% H 1s"], [18.0, 36.3, 4, "48% C 2p, 25% C 2s"], [21.6, 33.8, 4, "52% C 2s, 38% H 1s"], [22.5, 28.5, 2, "49% C 2s, 33% H 1s"], [22.5, 41.7, 4, "56% C 2s, 30% C 2p"], [27.0, 38.0, 2, "65% C 2s, 25% C 2p"], [279.3, 435.5, 16, "99% C 1s", "DFT's"]], "BEB_cross_section_Å²": {"10 eV": 1.05, "12 eV": 2.81, "15 eV": 6.25, "20 eV": 13.0, "30 eV": 22.0, "50 eV": 28.3, "70 eV": 29.0, "100 eV": 27.4, "200 eV": 21.0, "500 eV": 11.9, "1000 eV": 7.15}, "its_peak": {"eV": 65, "Å²": 29.0}, "BEB_rate_coefficient_for_Maxwellian_electrons_m³_per_s": {"kT = 2 eV": 1.4e-15, "kT = 3 eV": 9.2e-15, "kT = 5 eV": 5e-14, "kT = 10 eV": 2.3e-13}, "agreement": "Its first level, at 8.10 eV, is 1% above ωB97M-V's vertical ionisation energy. Its peak is 11% above that on Hartree–Fock's levels, and its rate at kT = 3 eV is 11% above theirs."}, "in_ωB97M-V": {"dipole_moment_D": 0.76, "mean_polarisability_Å³": 22.4}, "atoms_in_ωB97X-D3(BJ)_Å": "Mg 0.000 0.000 0.000; C -1.154 0.021 -2.022; C -0.105 0.977 -2.110; C -0.355 1.994 -1.148; C -1.558 1.666 -0.464; C -2.052 0.446 -1.005; H -1.264 -0.869 -2.643; H 0.730 0.950 -2.812; H 0.254 2.883 -0.982; H -2.034 2.259 0.318; H -2.972 -0.060 -0.708; C 0.233 -2.381 2.839; Si 1.338 -1.314 1.734; C 2.592 -2.488 0.940; C 2.322 -0.187 2.893; H 0.841 -2.935 3.575; H -0.336 -3.120 2.250; H -0.494 -1.769 3.397; H 3.324 -1.942 0.323; H 2.097 -3.230 0.291; H 3.150 -3.039 1.716; H 2.886 -0.786 3.627; H 1.661 0.495 3.452; H 3.046 0.432 2.338", "run_times": ["ωB97X-D3(BJ) relaxations of a neutral species, with its vibrations, and its single points in four functionals and with spin–orbit coupling, and its ions at that structure, its Hartree–Fock orbitals and its dipole in small fields, in PySCF (24 atoms): 1,508 s on 8 vCPUs (AMD EPYC).", "ωB97X-D3(BJ) single points of a neutral and its cation, with the neutral's Hartree–Fock orbitals and G0W0 levels, in PySCF (24 atoms): 300 s on 8 vCPUs (AMD EPYC)."]}